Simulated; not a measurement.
{"formula": "Mn(SO4)2·2H2O", "space_group": "P-1", "property": "magnetic ordering temperature, exchange couplings and magnons", "method": {"name": "r²SCAN+U+rVV10 (U = 1.7 eV on Mn) fit to collinear orders' energies, with a classical Monte Carlo", "program": "The DFT code and UppASD 6.0.2", "known_error": "On oxides and fluorides with a U it was mostly too low, and came within a quarter of the measured ordering temperature for 7 of 9 in our first test but only 1 of 11 in a second, where it gave 0.1 to 2 times the measured one, and it was far too high for a ferromagnetic iodide."}, "notes": ["These values belong to the calculated collinear order, which may well not be the real one, and another order would have others.", "The couplings are from the energies of collinear orders, with the relaxed crystal held. 22 runs were made, in cells of up to 68 atoms. The k-meshes have 18 to 36 points.", "The model leaves out anisotropy, which can hold a collinear order against a small gain.", "The Curie–Weiss temperature is much rougher than an ordering temperature, and can have the wrong sign where couplings compete.", "A coupling's neighbours are the number of such pairs that an atom of its first site has, on average.", "With the same couplings, quantum spins S would have mean-field and Curie–Weiss temperatures (S + 1)/S times as large as these classical ones.", "With a U the couplings and magnons may still be too strong. Classical spins order too low, which can hide that in the temperature.", "The remaining notes are on the crystal's structure and ground state.", "In our tests on oxides, the gap in r²SCAN with a U missed measured ones by 0.5 eV on average, and was about as often too wide as too narrow.", "r²SCAN+U+rVV10 can choose the wrong magnetic order, or give one to a crystal that really has none."], "caution": "Some of these results are doubtful; see the notes after them.", "values": {"curie_temperature_K": null, "mean_field_temperature_K": null, "curie_weiss_temperature_K": 8.3, "model_keeps_the_order": false, "magnon_bandwidth_meV": null, "mean_spins_with_what_they_induce_μB": {"Mn": 3.0}, "chief_couplings": [{"pair": "Mn–Mn", "distance_Å": 4.84, "neighbours": 1, "J_meV": 1.5}, {"pair": "Mn–Mn", "distance_Å": 4.86, "neighbours": 1, "J_meV": 0.75}, {"pair": "Mn–Mn", "distance_Å": 5.37, "neighbours": 2, "J_meV": -0.07}, {"pair": "Mn–Mn", "distance_Å": 6.73, "neighbours": 1, "J_meV": -0.05}, {"pair": "Mn–Mn", "distance_Å": 6.93, "neighbours": 1, "J_meV": -0.02}, {"pair": "Mn–Mn", "distance_Å": 6.97, "neighbours": 1, "J_meV": 0.07}, {"pair": "Mn–Mn", "distance_Å": 7.18, "neighbours": 1, "J_meV": 0.05}]}, "structure": {"cell": {"a": 5.369, "b": 7.218, "c": 9.688, "alpha": 68.57, "beta": 83.7, "gamma": 71.63}, "sites": [["Mn", "2i", 0.0171, 0.488, 0.2526], ["H", "2i", 0.2465, 0.1697, 0.9153], ["H", "2i", 0.2898, 0.1811, 0.7451], ["H", "2i", 0.2805, 0.1008, 0.3641], ["H", "2i", 0.4231, 0.2249, 0.2249], ["S", "2i", 0.1295, 0.7441, 0.4172], ["S", "2i", 0.1496, 0.7396, 0.9242], ["O", "2i", 0.1075, 0.1127, 0.0808], ["O", "2i", 0.1385, 0.1234, 0.609], ["O", "2i", 0.1566, 0.5665, 0.5668], ["O", "2i", 0.1835, 0.6495, 0.8022], ["O", "2i", 0.1823, 0.5507, 0.0669], ["O", "2i", 0.2117, 0.6291, 0.3076], ["O", "2i", 0.2714, 0.2602, 0.8118], ["O", "2i", 0.3253, 0.8456, 0.4102], ["O", "2i", 0.3081, 0.2396, 0.3108], ["O", "2i", 0.3694, 0.8212, 0.909]], "relaxed_in": "r²SCAN+U+rVV10 (U = 1.7 eV on Mn)", "starting_structure": "a calculated one from the Alexandria database"}, "ground_state": {"method": "r²SCAN+U+rVV10", "program": "dft", "energy_above_hull_meV_per_atom": 16, "magnetic_order": "ferromagnetic", "kind_of_order_is_decided_in_this_method": false}, "notes_on_the_results": {"notes": ["They are fitted to E = −Σ J e·e over pairs of unit vectors, so a positive J favours parallel spins. There are 7 couplings, out to 7.2 Å, which take in those of longer bonds. The fit misses the energies by 0.02 meV per spin, where those energies span 2.5 meV per spin. One of the orders lies 0.22 meV per spin below the calculated order.", "All of one atom's couplings add up to: Mn +2.15 meV.", "Cooled in UppASD, the model ends in another collinear order, 0.22 meV per spin below this order. That gain is 17.0% of the cooled state's energy. In that state the Mn–Mn pairs at 5.37 Å that are parallel in this order have a mean cosine of −1.00, and the Mn–Mn pairs at 6.73 Å that are parallel in this order have a mean cosine of −1.00.", "In a classical Monte Carlo (UppASD) the cooled state orders at 4.2 K, against 10 K in mean field. Since that state isn't the collinear order that was calculated, neither of its temperatures is given as a value.", "The remaining notes are on the crystal's structure and ground state.", "The magnetic order is undecided, since the lowest states are too close to rank with confidence."]}, "run_times": {"this_property": ["r²SCAN+U+rVV10 single point, 22 runs (spin-polarised): from 12 s (68 atoms, 18 k-points) to 51 s (68 atoms, 24 k-points) on 16 vCPUs, summing to 9.2 min.", "UppASD, classical Heisenberg Monte Carlo temperature scan with the model's ground state (2 spins and 8 couplings per cell, supercells of some thousands of spins): 34 s on 16 vCPUs (AMD EPYC).", "Together these used 2.6 vCPU-hours."]}}